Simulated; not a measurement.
{"formula": "Ca2Pt4InSi3", "space_group": "P-4m2", "property": "electric field gradients and quadrupole couplings", "method": {"name": "r²SCAN", "program": "dft", "known_error": "These runs use's own PAW data, which differ from the ground state's."}, "notes": ["The gradients are for atoms at rest. Vzz is the tensor's principal value of largest size. A coupling is the size of eQVzz/h, for the isotope's tabulated quadrupole moment Q (Stone, IAEA, INDC(NDS)-0833, 2021). A site's number counts its element's sites in the structure's order.", "Spin–orbit coupling is left out, which can move the gradients at and beside Pt and In. In our tests it moved some heavy elements' by next to nothing, and Bi's in Bi₂Se₃ by over half."], "caution": "Some of these results are doubtful; see the notes after them.", "values": {"sites": {"Ca": {"Vzz_1e21_V_per_m2": 1.62, "asymmetry": 0.17, "isotope": "43Ca", "quadrupole_coupling_size_MHz": 1.6, "highest_NQR_line_MHz": 0.342}, "Pt1": {"Vzz_1e21_V_per_m2": 7.99, "asymmetry": 0.0, "Vzz_axis": "along c"}, "Pt2": {"Vzz_1e21_V_per_m2": 8.66, "asymmetry": 0.0, "Vzz_axis": "along c"}, "Pt3": {"Vzz_1e21_V_per_m2": 12.4, "asymmetry": 0.56, "Vzz_axis": "at right angles to c"}, "In": {"Vzz_1e21_V_per_m2": -7.09, "asymmetry": 0.0, "isotope": "115In", "quadrupole_coupling_size_MHz": 132, "highest_NQR_line_MHz": 22.1}, "Si1": {"Vzz_1e21_V_per_m2": -1.19, "asymmetry": 0.0}, "Si2": {"Vzz_1e21_V_per_m2": -2.11, "asymmetry": 0.18}}}, "structure": {"cell": {"a": 4.224, "c": 10.35}, "sites": [["Ca", "2g", 0, 0.5, 0.2439], ["Pt", "1a", 0, 0, 0], ["Pt", "1b", 0.5, 0.5, 0], ["Pt", "2g", 0, 0.5, 0.6517], ["In", "1c", 0.5, 0.5, 0.5], ["Si", "1d", 0, 0, 0.5], ["Si", "2g", 0, 0.5, 0.8774]], "relaxed_in": "r²SCAN", "starting_structure": "a calculated one from the Alexandria database"}, "ground_state": {"method": "r²SCAN", "program": "dft", "energy_above_hull_meV_per_atom": 52, "magnetic_order": "none"}, "notes_on_the_results": {"notes": ["By Löwdin's projections in the DFT code, Pt1's d orbitals hold 9.01 electrons, and dxy + dx²−y² − (dxz + dyz)/2 − dz² is −0.08, with z along the axis of Vzz; Pt2's d orbitals hold 9.01 electrons, and dxy + dx²−y² − (dxz + dyz)/2 − dz² is −0.07, with z along the axis of Vzz; Pt3's d orbitals hold 9.05 electrons, and dxy + dx²−y² − (dxz + dyz)/2 − dz² is −0.04, with z along the axis of Vzz. These counts move charge from anions to cations, so they compare only between sites with like neighbours, and to about 0.03 electron. A positive imbalance makes Vzz more positive, but uneven p orbitals, which aren't counted, often outweigh it.", "The gradient at Pt1, Pt2 and Pt3 is what is left of large parts that cancel.", "At Ca, In, Si1 and Si2, a coarser mesh of k-points may change the gradient by up to a quarter, or by 0.04 × 10²¹ V/m² where it is small.", "We haven't compared a gradient at Pt1, Pt2 and Pt3 with measurement, so the known error doesn't cover it."]}, "run_times": {"this_property": ["r²SCAN single point with electric field gradients (10 atoms, 2,250 k-points): 2.4 min on 4 vCPUs (Intel Xeon).", "r²SCAN single point with electric field gradients on a coarser k-mesh as a check (10 atoms, 968 k-points): 33 s on 4 vCPUs (Intel Xeon).", "r²SCAN single point (10 atoms, 486 k-points): 30 s on 4 vCPUs (AMD EPYC).", "Together these used 14 vCPU-minutes."]}}